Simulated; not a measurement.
{"formula": "MgPtAu2O4", "space_group": "P2/m", "property": "effective masses", "method": {"name": "r²SCAN without spin–orbit coupling or phonons, as the bare bands' conductivity masses, averaged over each edge's carriers at 300 K", "program": "The DFT code and BoltzTraP2 26.3.1"}, "notes": ["A carrier's mass is the harmonic mean over directions.", "The distance to the next band is the least at one k-point, among the states within 0.1 eV of the edge.", "Coordinates of k are in the reciprocal axes of the conventional cell."], "caution": "Some of these results are doubtful; see the notes after them.", "values": {"electron_mass_mₑ": 0.76, "electron_masses_by_direction_mₑ": {"along b": 0.52, "at 12° from [10−1]": 0.71, "at 21° from the normal to the bc plane": 1.6}, "electron_density_of_states_mass_mₑ": 1.3, "effective_density_of_conduction_states_at_300_K_per_cm3": 3.9e+19, "conduction_bottom_at": "near k = (0.49, 0.33, −0.51)", "distance_to_the_next_conduction_band_eV": 1.4, "hole_mass_mₑ": 0.4, "hole_masses_by_direction_mₑ": {"along b": 0.21, "at 2° from a": 0.51, "at 2° from the normal to the ab plane": 1.6}, "hole_density_of_states_mass_mₑ": 0.53, "effective_density_of_valence_states_at_300_K_per_cm3": 9.7e+18, "valence_top_at": "zone-boundary point k = (0.5, 0.5, −0.5)", "distance_to_the_next_valence_band_eV": 0.66}, "structure": {"cell": {"a": 5.358, "b": 3.121, "c": 6.373, "beta": 106.46}, "sites": [["Mg", "1a", 0, 0, 0], ["Pt", "1e", 0.5, 0.5, 0], ["Au", "1f", 0, 0.5, 0.5], ["Au", "1g", 0.5, 0, 0.5], ["O", "2m", 0.3981, 0, 0.1625], ["O", "2n", 0.115, 0.5, 0.8354]], "relaxed_in": "r²SCAN", "starting_structure": "a calculated one, made by putting other elements into a structure from the Materials Project or the Crystallography Open Database and relaxing it with the learned potential PET-OMat"}, "ground_state": {"method": "r²SCAN", "program": "dft", "energy_above_hull_meV_per_atom": 0, "magnetic_order": "none"}, "notes_on_the_results": {"notes": ["The gap of these bands, 0.10 eV, is well under HSE06's with spin–orbit coupling, 0.75, so a light band's mass is probably too light.", "The remaining notes are on the crystal's structure and ground state.", "In r²SCAN, a gap as narrow as this crystal's is often half the real one, or less."], "on_the_method": {"known_error": "These bands' gap is far from HSE06's, which our tests don't cover, and a light band's mass can then be off by a factor of two or more."}}, "run_times": {"this_property": ["r²SCAN single point with band energies, 2 runs (8 atoms, 210 k-points): 7 s (bands at 1 k-point) and 15 s (bands at 155 k-points) on 4 vCPUs (AMD EPYC).", "r²SCAN single point with band energies, 4 runs (8 atoms, 210 k-points): from 7 s (bands at 290 k-points) to 10 s (bands at 268 k-points) on 16 vCPUs (AMD EPYC), summing to 31 s.", "BoltzTraP2, band interpolation and Boltzmann transport (8 atoms, 2 bands, 673 irreducible k-points): 10 s on 4 vCPUs (AMD EPYC).", "Together these used 10 vCPU-minutes."]}}